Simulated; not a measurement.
{"formula": "C9H12BNO4", "space_group": "P2_1", "property": "orbital make-up of the electronic states", "method": {"name": "r²SCAN+rVV10, with Löwdin's projections of the states", "program": "our DFT code", "known_error": "In our tests on 61 crystals, our DFT code and VASP agreed within 0.05 eV on a centre and 1 point on a share nine times in ten, but another choice of orbitals often changes a share by 10 to 60% of itself, and typically moves a centre by 0.1 eV, or by 0.3 for an early metal's d and 0.7 for a metal's p."}, "notes": ["Our DFT code projects the states on free atoms' orbitals, made orthogonal by Löwdin's method, and our own script averages over energy, so counts and shares are approximate.", "A shell's centre is the mean energy of the middle 80% of its filled states, over all its element's atoms, and its marks are the means around their 10% and 90% points. Its count includes its share of the bonds, so a formally empty shell has one too.", "What a shell has below the lowest energy that is counted, as in the 2s bands of N, O and F, is left out, so its count can be short.", "Energies are from the valence-band top, and states are counted down to −12 eV. A shell may have gaps between its marks, so its centre is a mean and needn't be a level. Weight in a distant band can pull a mark far out, and the centre too.", "The shares of the highest filled and the lowest empty state are means over any states that are degenerate with them. Those within 0.3 eV can differ, since a flatter band nearby can outweigh that state.", "The rest of the states lies in shells that aren't named, such as most elements' outer s, or in no orbital, as between the atoms.", "The remaining notes are on the crystal's structure and ground state.", "In a crystal of molecules, the gap in r²SCAN+rVV10 was typically 35 to 45% narrower than by G₀W₀ in our tests."], "structure": {"cell": {"a": 5.253, "b": 7.122, "c": 12.051, "beta": 104.43}, "sites": [["C", "2a", 0.028, 0, 0.1178], ["C", "2a", 0.047, 0.0477, 0.4921], ["C", "2a", 0.0658, 0.9974, 0.0078], ["C", "2a", 0.1042, 0.0904, 0.376], ["C", "2a", 0.1586, 0.9016, 0.3259], ["C", "2a", 0.2044, 0.9102, 0.2081], ["C", "2a", 0.2826, 0.9058, 0.984], ["C", "2a", 0.4227, 0.8218, 0.1859], ["C", "2a", 0.4603, 0.8201, 0.0758], ["H", "2a", -0.0107, 0.8113, 0.3242], ["H", "2a", 0.0651, 0.6604, 0.6791], ["H", "2a", 0.0751, 0.5663, 0.0615], ["H", "2a", 0.1442, 0.5687, 0.8669], ["H", "2a", 0.1653, 0.993, 0.6983], ["H", "2a", 0.2985, 0.3424, 0.43], ["H", "2a", 0.3275, 0.8354, 0.3843], ["H", "2a", 0.3666, 0.2502, 0.9374], ["H", "2a", 0.3654, 0.2565, 0.311], ["H", "2a", 0.3557, 0.253, 0.1109], ["H", "2a", 0.4395, 0.2514, 0.7446], ["H", "2a", 0.5046, 0.1553, 0.4356], ["B", "2a", 0.312, 0.9019, 0.8576], ["O", "2a", 0.1243, 0.9849, 0.7748], ["O", "2a", 0.1904, 0.5189, 0.509], ["O", "2a", 0.2415, 0.0324, 0.5765], ["O", "2a", 0.4827, 0.3119, 0.1731], ["N", "2a", 0.3339, 0.2192, 0.3892]], "relaxed_in": "r²SCAN+rVV10", "starting_structure": "a measured one from the Crystallography Open Database"}, "values": {"filled_shells": {"C 2p": {"electrons_per_atom": 2.8, "centre_eV": -4.31, "lower_mark_eV": -8.9, "upper_mark_eV": -0.6}, "H 1s": {"electrons_per_atom": 0.6, "centre_eV": -5.76, "lower_mark_eV": -9.3, "upper_mark_eV": -2.4}, "B 2p": {"electrons_per_atom": 1.3, "centre_eV": -4.77, "lower_mark_eV": -8.2, "upper_mark_eV": -2.0}, "O 2p": {"electrons_per_atom": 4.8, "centre_eV": -3.31, "lower_mark_eV": -7.7, "upper_mark_eV": -0.5}, "N 2p": {"electrons_per_atom": 3.9, "centre_eV": -7.13, "lower_mark_eV": -8.9, "upper_mark_eV": -3.9}}, "shares_within_0.3_eV_of_the_valence_band_top_percent": {"C 2p": 79, "O 2p": 17, "H 1s": 2, "N 2p": 1, "the rest": 1}, "shares_within_0.3_eV_of_the_conduction_band_bottom_percent": {"C 2p": 74, "B 2p": 12, "O 2p": 6, "H 1s": 3, "the rest": 6}, "shares_of_the_highest_filled_state_percent": {"C 2p": 91, "O 2p": 6, "H 1s": 2, "the rest": 1}, "shares_of_the_lowest_empty_state_percent": {"C 2p": 72, "B 2p": 13, "O 2p": 7, "H 1s": 2, "the rest": 6}}, "ground_state": {"method": "r²SCAN+rVV10", "program": "our DFT code", "energy_above_hull_meV_per_atom": 143, "magnetic_order": "none"}, "notes_on_the_results": {"notes": ["The remaining notes are on the crystal's structure and ground state.", "Its volume ends 6% smaller than in the measured structure from which it began. The calculation leaves out thermal and zero-point expansion."]}, "run_times": {"this_property": ["Our DFT code, r²SCAN+rVV10 single point with density of states (54 atoms, 60 k-points, 440-point k-mesh for the density of states): 2.3 min on 16 vCPUs (AMD EPYC)."]}}